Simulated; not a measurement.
{"material": "P4₂/ncm AuBr(001) on F-43m CdS(100)", "family": "junctions of semiconductors and insulators", "design": {"substrate": "CdS F-43m", "film": "AuBr", "fit": 1}, "method": "One abrupt interface between two stoichiometric slabs in vacuum, at 0 K, with the film strained to the substrate. Indices are on the axes of each space group's standard setting. Each crystal was relaxed beforehand in r²SCAN+rVV10 in VASP. The learned potential PET-MAD ranked its faces and endings, and with D3 chose the arrangement, and but for magnetic metals and some other magnets set the film's thinning and inner displacements and each slab's far face, which DFT holds as they are. r²SCAN+rVV10 in our DFT code (PAW, 480 eV, dipole correction) relaxed up to 6 Å on each side of the interface, and the same atoms of each slab alone, for up to three pairs of endings. The values are those of the pair with the highest work of separation less the cost of its two cuts, which is the potential's less what the bare slabs gain in DFT. Band edges are those of the unstrained bulk crystals in HSE06, plus any spin–orbit shift from r²SCAN in VASP, lined up by the atoms' potentials in each slab's middle, and followed to the interface along any field there.", "check_against_measurements": {"summary": "The valence offsets were compared with published measurements on 103 pairs, whatever face was measured, and the conduction offsets on 40, many of them derived from measured gaps. They were 0.91 and 0.93 eV off (root mean square). Half of the valence offsets were within 0.38 eV, but 19 missed by over 1 eV, and the worst by 3.9 eV. Sorted afterwards, those with a face that is said to be made neutral by a partly filled plane, or with a warning of a field, did no better than predicting no change, and those with a gap of over 6 eV were about 1.2 eV off. The work and the dipole are unchecked. About a fifth of the library was added after this comparison: most of its magnets, ordered alloys and semimetals, every crystal of over 24 atoms, and those with Pr, Nd or a noble gas.", "properties": {"valence offset": {"bar": "missed, with a mean error in a change of 0.92 eV, against a bar of 0.35 and 1.76 for predicting no change", "least_change_taken_as_resolved": "0.95 eV"}, "conduction offset": {"bar": "missed, with a mean error in a change of 0.70 eV, against a bar of 0.35 and 1.42 for predicting no change", "least_change_taken_as_resolved": "0.95 eV"}}}, "known_limit": "Our DFT code often warns that a k-mesh, which is shifted off Γ, lacks the crystal's symmetry. For 107 bulk crystals with that warning, the HSE06 gaps were within 0.1 eV of VASP's. Its effect on the slabs is untested.", "warnings": ["Nothing tests how far the two crystals would react in time, or whether this interface could be grown. Other faces, endings or oxygen contents can give very different values."], "caution": "Some of these results are doubtful; see the notes after them.", "substrate": {"formula": "CdS", "space_group": "F-43m", "lattice_lengths_A": [5.862, 5.862, 5.862], "face": "(100)", "cells_in_the_ending": 2, "outer_planes_before_relaxing": "Cd, S₂ at 1.5 Å, Cd₂ at 2.9 Å", "on_the_relaxed_bare_face": "each element's outermost atom lies at a depth of 0.0 Å for Cd and 0.2 Å for S", "hse06_gap_eV": 2.11, "r2scan_rvv10_gap_without_spin_orbit_coupling_eV": 1.5, "spin_orbit_coupling_included": true, "bare_ionisation_energy_eV": 6.21, "bare_electron_affinity_eV": 4.1}, "film": {"formula": "AuBr", "space_group": "P4_2/ncm", "lattice_lengths_A": [4.184, 4.184, 12.564], "face": "(001)", "cells_in_the_ending": 1, "outer_planes_before_relaxing": "Br, Au₂ at 2.0 Å", "on_the_relaxed_bare_face": "each element's outermost atom lies at a depth of 0.0 Å for Br and 2.0 Å for Au", "note": "The lattice lengths are the unstrained crystal's, and the bare levels the strained film's.", "hse06_gap_eV": 2.5, "r2scan_rvv10_gap_without_spin_orbit_coupling_eV": 1.82, "spin_orbit_coupling_included": true, "bare_ionisation_energy_eV": 5.81, "bare_electron_affinity_eV": 3.31}, "fit": "2 cells of AuBr(001) on 2 of CdS(100), with [1-10] along [001], in 34.4 Å² and 56 atoms; the film is strained by −0.9% and −0.9% in the plane and +1.2% along its normal", "values": {"valence_offset_eV": -0.24, "conduction_offset_eV": 0.15, "work_of_separation_J_per_m2": 0.33, "shortest_distance_across_A": 3.16, "interface_dipole_eV": -0.64, "alignment": "between types I and II, as the two conduction edges are nearly level"}, "standard_errors": {}, "definitions": {"valence_offset_eV": "The film's valence edge less the substrate's.", "conduction_offset_eV": "The film's conduction edge less the substrate's.", "work_of_separation_J_per_m2": "The energy to part the interface into two relaxed slabs, with the film still strained.", "shortest_distance_across_A": "The shortest distance between an atom of the substrate and one of the film.", "interface_dipole_eV": "How far joining raises the film's levels against the substrate's, from where a common vacuum level puts them."}, "search": ["the learned potential PET-MAD, with D3's dispersion, relaxed 32 placings of 2 pairs of endings, and has a work of separation of 0.34 J/m² for this one", "CdS(100) is made neutral by a partly filled outer plane, and ends, before relaxing and in 2 cells of its face, in Cd, S₂ at 1.5 Å, Cd₂ at 2.9 Å", "AuBr ends, before relaxing and in one cell of its face, in Br, Au₂ at 2.0 Å"], "other_endings": ["in the same DFT with CdS ending in S, Cd₂ at 1.5 Å, S₂ at 2.9 Å, which ranks 0.45 J/m² behind: valence offset +1.81 eV, conduction offset +2.20 eV, dipole −0.20 eV and work of separation 0.18 J/m², with a bare ionisation energy of 7.82 eV for CdS and Br–S nearest across (its joined cell's furthest atom, of Cd, moved 0.46 Å; less sure, for charge in r²SCAN's own bands)"], "bonding": "shortest distance across 3.16 Å (Br–Cd, the film's atom first); contacts within 1.17 times their covalent radii and 0.7 Å of both atoms' shortest: none", "structure": {"cell_A": [[4.145, 4.145, 0.0], [-4.145, 4.145, 0.0], [0.0, 0.0, 53.76]], "symbols": "Cd S S Cd Cd S S Cd Cd S S Cd Cd S S Cd Cd S S Cd Cd S S Cd Cd S S Cd Cd S S Cd Br Au Au Br Br Au Au Br Br Au Au Br Br Au Au Br Br Au Au Br Br Au Au Br", "substrate_atoms": 32, "positions_from_the_learned_potential_A": [[0.0, 8.28, 6.84], [1.82, 4.14, 7.05], [-1.82, 4.14, 7.04], [-2.07, 6.21, 8.53], [2.07, 6.22, 8.54], [0.0, 2.06, 10.02], [-0.0, 6.23, 10.02], [-0.0, 0.0, 11.47], [-0.0, 4.15, 11.47], [2.07, 4.15, 12.93], [-2.07, 4.15, 12.93], [-2.07, 6.22, 14.4], [-2.07, 2.07, 14.4], [-0.0, 2.07, 15.86], [-0.0, 6.22, 15.86], [-4.15, 4.15, 17.33], [0.0, 4.15, 17.33], [2.07, 4.15, 18.8], [-2.07, 4.15, 18.8], [2.07, 2.07, 20.26], [-2.07, 2.07, 20.26], [-0.0, 2.07, 21.73], [-0.0, 6.22, 21.73], [-4.15, 4.15, 23.19], [0.0, 4.15, 23.19], [2.06, 4.15, 24.63], [-2.06, 4.15, 24.63], [2.07, 2.08, 26.12], [-2.07, 2.08, 26.12], [-0.0, 1.83, 27.59], [0.0, 6.48, 27.59], [-0.01, 4.15, 27.97], [-0.01, 2.13, 46.92], [-1.04, 1.1, 44.91], [-3.12, 3.17, 44.91], [2.06, 4.21, 42.91], [-0.01, 2.14, 40.58], [3.1, 3.18, 38.58], [1.03, 1.1, 38.58], [2.06, 4.2, 36.58], [0.01, 2.17, 34.26], [-1.02, 1.12, 32.27], [-3.12, 3.14, 32.27], [2.18, 4.15, 30.25], [-0.01, 6.28, 46.92], [-1.04, 5.24, 44.91], [1.03, 3.17, 44.91], [-2.08, 4.21, 42.91], [-0.01, 6.28, 40.58], [-1.04, 3.18, 38.58], [1.03, 5.25, 38.58], [-2.08, 4.2, 36.58], [-0.01, 6.25, 34.26], [-1.05, 5.22, 32.25], [1.06, 3.18, 32.25], [-2.18, 4.25, 30.25]], "relaxed_positions_A": [[0.0, 8.28, 6.84], [1.82, 4.14, 7.05], [-1.82, 4.14, 7.04], [-2.07, 6.21, 8.53], [2.07, 6.22, 8.54], [0.0, 2.06, 10.02], [-0.0, 6.23, 10.02], [0.0, 0.0, 11.47], [0.0, 4.15, 11.47], [2.07, 4.15, 12.93], [-2.07, 4.15, 12.93], [-2.07, 6.22, 14.4], [-2.07, 2.07, 14.4], [0.0, 2.07, 15.86], [0.0, 6.22, 15.86], [-4.15, 4.15, 17.33], [0.0, 4.15, 17.33], [2.07, 4.15, 18.8], [-2.07, 4.15, 18.8], [2.07, 2.07, 20.26], [-2.07, 2.07, 20.26], [0.0, 2.07, 21.73], [0.0, 6.22, 21.73], [-4.15, 4.15, 23.19], [0.0, 4.15, 23.19], [2.06, 4.15, 24.65], [-2.06, 4.15, 24.65], [2.07, 2.08, 26.12], [-2.08, 2.08, 26.12], [-0.0, 1.82, 27.61], [-0.0, 6.48, 27.61], [-0.0, 4.15, 27.96], [-0.0, 2.13, 46.93], [-1.04, 1.1, 44.91], [-3.11, 3.17, 44.91], [2.07, 4.21, 42.91], [-0.0, 2.14, 40.59], [3.11, 3.18, 38.59], [1.04, 1.1, 38.58], [2.07, 4.2, 36.58], [0.0, 2.17, 34.25], [-1.03, 1.11, 32.26], [-3.12, 3.15, 32.27], [2.18, 4.15, 30.25], [-0.0, 6.28, 46.93], [-1.04, 5.24, 44.91], [1.03, 3.17, 44.91], [-2.08, 4.21, 42.91], [-0.0, 6.28, 40.59], [-1.04, 3.18, 38.59], [1.04, 5.25, 38.58], [-2.08, 4.2, 36.58], [-0.01, 6.24, 34.25], [-1.05, 5.22, 32.24], [1.05, 3.18, 32.24], [-2.17, 4.25, 30.25]], "largest_force_eV_per_A": 0.028}, "notes_on_the_results": {"warnings": ["CdS's bare levels, and so the dipole, are those of its partly filled plane, and may be far from a real surface's. So may the line-up, where the crystals hardly bond.", "Alone, the slab of CdS has rearranged, moving an atom of Cd by 1.2 Å, much as in the joined cell. Its bare levels are that slab's, and the work is measured against it.", "The calculated cell of AuBr differs in shape from its measured one by over 5%, so the fit and the strains may not be the real crystal's."]}, "run_times": ["structure search with the learned potential PET-MAD and D3 (56 atoms): 133 s on 16 vCPUs (AMD EPYC).", "r²SCAN+rVV10 potentials and edges of a bulk crystal in our DFT code, 2 runs (2 to 8 atoms): 5 to 13 s each on 16 vCPUs (AMD EPYC, Intel Xeon).", "HSE06 band edges of a bulk crystal in our DFT code, 2 runs (2 to 8 atoms): 7 to 9 s each on 16 vCPUs (AMD EPYC, Intel Xeon).", "r²SCAN+rVV10 relaxation of a slab in our DFT code, 5 runs (24 to 56 atoms): 33 to 356 s each on 16 vCPUs (AMD EPYC, Intel Xeon).", "r²SCAN+rVV10 single point of a slab in our DFT code, 5 runs (24 to 56 atoms): 18 to 84 s each on 16 vCPUs (AMD EPYC, Intel Xeon)."]}